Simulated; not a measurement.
{"formula": "NaPrP2S6", "space_group": "P2_1/c", "property": "electric field gradients and quadrupole couplings", "method": {"name": "r²SCAN", "program": "our DFT code", "known_error": "In our tests on 74 crystals, 83 quadrupole couplings of various elements lay typically 10% from the measured ones, and within 25% four times in five, though small ones can be far off."}, "notes": ["The gradients are for atoms at rest. Vzz is the tensor's principal value of largest size. A coupling is the size of eQVzz/h, for the isotope's tabulated quadrupole moment Q (Stone, IAEA, INDC(NDS)-0833, 2021). A site's number counts its element's sites in the structure's order.", "Any hyperfine field from the 4f moments of Pr is left out.", "The remaining notes are on the crystal's structure and ground state.", "Pr is calculated as trivalent, with its 4f electrons held in the core, so their moment and levels are left out. Its PAW file is pslibrary's, regenerated with an added f projector that was set by agreement with VASP.", "The gap in r²SCAN is usually too narrow, but the 4f levels that are left out, above all Pr's and Tb's, can really lie inside a wide gap, and make the real one narrower still."], "caution": "Some of these results are doubtful; see the notes after them.", "values": {"sites": {"Na": {"Vzz_1e21_V_per_m2": 0.38, "asymmetry": 0.74, "Vzz_axis": "at 53° to its shortest bond (to S)", "isotope": "23Na", "quadrupole_coupling_size_MHz": 0.967, "highest_NQR_line_MHz": 0.525}, "Pr": {"Vzz_1e21_V_per_m2": null}, "P1": {"Vzz_1e21_V_per_m2": -1.26, "asymmetry": 0.96}, "P2": {"Vzz_1e21_V_per_m2": -1.7, "asymmetry": 0.32}, "S1": {"Vzz_1e21_V_per_m2": 17.3, "asymmetry": 0.31, "isotope": "33S", "quadrupole_coupling_size_MHz": 29.0, "highest_NQR_line_MHz": 14.7}, "S2": {"Vzz_1e21_V_per_m2": 17.6, "asymmetry": 0.25, "isotope": "33S", "quadrupole_coupling_size_MHz": 29.6, "highest_NQR_line_MHz": 14.9}, "S3": {"Vzz_1e21_V_per_m2": 18.3, "asymmetry": 0.21, "isotope": "33S", "quadrupole_coupling_size_MHz": 30.7, "highest_NQR_line_MHz": 15.5}, "S4": {"Vzz_1e21_V_per_m2": 16.2, "asymmetry": 0.29, "isotope": "33S", "quadrupole_coupling_size_MHz": 27.1, "highest_NQR_line_MHz": 13.8}, "S5": {"Vzz_1e21_V_per_m2": 17.3, "asymmetry": 0.31, "isotope": "33S", "quadrupole_coupling_size_MHz": 29.1, "highest_NQR_line_MHz": 14.8}, "S6": {"Vzz_1e21_V_per_m2": 17.4, "asymmetry": 0.36, "isotope": "33S", "quadrupole_coupling_size_MHz": 29.2, "highest_NQR_line_MHz": 14.9}}}, "structure": {"cell": {"a": 11.769, "b": 7.469, "c": 11.222, "beta": 112.03}, "sites": [["Na", "4e", 0.1424, 0.1137, 0.3735], ["Pr", "4e", 0.3428, 0.6092, 0.5875], ["P", "4e", 0.1925, 0.6147, 0.2446], ["P", "4e", 0.3233, 0.1011, 0.7467], ["S", "4e", 0.0912, 0.5084, 0.3354], ["S", "4e", 0.1158, 0.6929, 0.0603], ["S", "4e", 0.2155, 0.211, 0.1294], ["S", "4e", 0.3033, 0.6854, 0.848], ["S", "4e", 0.4059, 0.1868, 0.9313], ["S", "4e", 0.4468, 0.5192, 0.1844]], "relaxed_in": "r²SCAN", "starting_structure": "a measured one from the Crystallography Open Database"}, "ground_state": {"method": "r²SCAN", "program": "our DFT code", "energy_above_hull_meV_per_atom": 0, "magnetic_order_without_4f_moments": "none"}, "notes_on_the_results": {"notes": ["In 10²¹ V/m², Vzz comes out as +4.61 (asymmetry 0.53) at Pr. That isn't given as a value, since the 4f electrons are frozen as a round shell, which leaves out their own gradient.", "Where the asymmetry is near 1, Vzz's sign and axis say little."]}, "run_times": {"this_property": ["Our DFT code, r²SCAN single point with electric field gradients (40 atoms, 48 k-points): 20 s on 16 vCPUs (AMD EPYC)."]}}